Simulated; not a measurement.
{"formula": "V6WCr", "space_group": "Cmmm", "property": "magnetic ground state among collinear orders", "method": {"name": "r²SCAN", "program": "dft", "known_error": "On metals of V to Ni other than oxides and halides in our tests, it told rightly whether a magnet has a net moment or is an antiferromagnet in 82 of 96, made strong magnets' net moments 14% too large on average, and gave moments to 13 of 22 that have no magnetic order. Its competing phases and elements may have used any of our builds. Put on one zero, their energies agreed within 0.13 meV per atom in nine of ten, but about one magnetic run in fifty ended in another state."}, "notes": ["The moments are spins alone, and a site's is that within a sphere whose radius is about 0.4 of its atom's shortest bond.", "A label such as V2 counts that element's sites, in the structure's order.", "The values with spin–orbit coupling rest on a further run, with no atom moved and the spins started along c. All the others leave it out.", "r²SCAN puts the magnetic metals Cr, Fe and Co too low in energy beside many of their compounds, so one that has been made can seem unstable, most of all where that element is among its competing phases.", "Plain r²SCAN's moments in the antiferromagnetic metals that we tested were about right where the measured ones are large, but 1 to 2 μB too high where those are about 2 μB or less. Plain r²SCAN also gives moments, small or large, to many metals that have no magnetic order."], "caution": "Some of these results are doubtful; see the notes after them.", "structure": {"cell": {"a": 5.993, "b": 8.537, "c": 4.204}, "sites": [["V", "4e", 0.25, 0.25, 0], ["V", "4h", 0.2552, 0, 0.5], ["V", "4j", 0, 0.2524, 0.5], ["W", "2a", 0, 0, 0], ["Cr", "2b", 0.5, 0, 0]], "relaxed_in": "r²SCAN", "starting_structure": "a calculated one from the Alexandria database"}, "values": {"magnetic_order": "antiferromagnetic", "kind_of_order_is_decided_in_this_method": true, "net_moment_μB_per_formula_unit": 0.0, "site_moments_μB": {"V2": [0.54, -0.54], "V3": [0.33, -0.33], "W": [0.12, -0.12], "Cr": [1.52, -1.52]}, "with_spin_orbit": {"sizes_of_spin_moments_μB": {"V": {"from": 0.0, "to": 0.54}, "Cr": 1.48}}, "without_it_on_the_same_k_points": {"sizes_of_spin_moments_μB": {"V": {"from": 0.0, "to": 0.55}, "Cr": 1.52}}, "list_of_orders": [{"order": "spins opposed in all of the Cr–V2 pairs at 2.53 Å (0.5 μB on only half of the V)", "energy_meV_per_magnetic_atom": -12.2}, {"order": "parallel spins (0.3 μB on only half of the V and 0.1 μB on Cr)", "energy_meV_per_magnetic_atom": -2.1}, {"order": "no moments", "energy_meV_per_magnetic_atom": 0}]}, "ground_state": {"method": "r²SCAN", "program": "dft", "energy_above_hull_meV_per_atom": 34}, "notes_on_the_results": {"notes": ["By their coarse meshes of k-points, the list's energies can be several meV off.", "Spins are opposed in all of the Cr–V2 pairs at 2.56 Å and in none of the V2–V2 pairs at 2.93 Å. The spins form alternating (011) layers, 1.9 Å apart.", "This is the lowest state found from 21 collinear starts. The list's distances and energies, per magnetic atom, are from rougher runs with fewer k-points, on the structure relaxed from parallel spins. The order that ends lowest has all of Cr–V2 at 2.53 Å and all of V2–V3 at 2.64 Å opposed. With the two compared states relaxed and with the full k-points, this state lies 12.1 meV per magnetic atom below the state without moments. The atoms that count as magnetic here are 1/3 of the V and all of the Cr."]}}